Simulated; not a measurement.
{"formula": "K2Fe(SO4)2·6H2O", "space_group": "P2_1/c", "property": "magnetic ground state among collinear orders", "method": {"name": "r²SCAN+U (U = 2.5 eV on Fe)", "program": "dft", "known_error": "On oxides and halides with a U in our tests, it told rightly whether a magnet has a net moment or is an antiferromagnet in 158 of 184, missed measured ordered moments by 0.3 μB on average, and gave an order to 10 of 11 that really have none. Its competing phases and elements may have used one too. Put on one zero, their energies agreed within 0.13 meV per atom in nine of ten, but about one magnetic run in fifty ended in another state."}, "notes": ["The moments are spins alone, and a site's is that within a sphere whose radius is about 0.4 of its atom's shortest bond.", "In our tests on oxides, the gap in r²SCAN with a U missed measured ones by 0.5 eV on average, and was about as often too wide as too narrow."], "caution": "Some of these results are doubtful; see the notes after them.", "values": {"magnetic_order": "ferromagnetic", "kind_of_order_is_decided_in_this_method": false, "net_moment_μB_per_formula_unit": 4.0, "magnetisation_T": 0.14, "site_moments_μB": {"Fe": 3.47}}, "structure": {"cell": {"a": 6.19, "b": 12.146, "c": 8.995, "beta": 103.9}, "sites": [["K", "4e", 0.3427, 0.1579, 0.634], ["Fe", "2a", 0, 0, 0], ["H", "4e", -0.0054, 0.194, 0.8528], ["H", "4e", 0.0779, 0.6035, 0.774], ["H", "4e", 0.099, 0.1245, 0.2579], ["H", "4e", 0.3263, 0.0894, 0.2234], ["H", "4e", 0.3325, 0.6472, 0.5267], ["H", "4e", 0.3375, 0.5629, 0.3939], ["S", "4e", 0.2767, 0.6331, 0.0868], ["O", "4e", 0.0283, 0.119, 0.8246], ["O", "4e", 0.0531, 0.6691, 0.1018], ["O", "4e", 0.1761, 0.1162, 0.1755], ["O", "4e", 0.2582, 0.5736, 0.9413], ["O", "4e", 0.2986, 0.5704, 0.4932], ["O", "4e", 0.38, 0.5587, 0.2157], ["O", "4e", 0.4238, 0.7306, 0.093]], "relaxed_in": "r²SCAN+U (U = 2.5 eV on Fe)", "starting_structure": "a measured one from the Crystallography Open Database"}, "ground_state": {"method": "r²SCAN+U", "program": "dft", "energy_above_hull_meV_per_atom": 0}, "notes_on_the_results": {"notes": ["The lowest orders that were compared lie within 1 meV per magnetic atom of each other, so in this method the crystal would order only below about 10 K, if at all, unless other pairs of spins couple more strongly.", "The magnetic order is undecided, since the lowest states are too close to rank with confidence. One of them has opposed spins and no net moment, and the values are for another.", "This is the lowest state found from seven collinear starts. With the full k-points, and relaxed only where that promised a gain, the best other state, in which the share of Fe–Fe pairs that are opposed is none at 6.19 Å and all at 7.56 Å, lies within 0.1 meV per Fe of it.", "The electrons with a U may settle in several states, and this is the lowest that a search found in this cell."]}}